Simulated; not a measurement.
{"formula": "BaSrSiO4", "space_group": "P2_12_12_1", "property": "electronic permittivity and Born charges", "method": {"name": "HSE06 perturbation theory, with the ions held, on the structure from r²SCAN", "program": "dft", "known_error": "In our tests of HSE06 on 19 crystals without moments, the electronic permittivity was typically 2% from the measured one, and at worst 35% too low."}, "notes": ["The indices and the reflectance, at normal incidence, hold well below the gap and above the vibrations, and the polarisability is by Clausius and Mossotti's relation. A single permittivity is a mean over directions, and the single index and the reflectance follow from the mean electronic permittivity. The principal indices are listed lowest first, and the birefringence is their spread.", "Tensors have x along a and y in the plane of a and b, and a Born tensor is that of the atom at its site's listed position, with a row for each direction of the field. An element's sites are numbered in the structure's order.", "The structure's stability wasn't tested in HSE06.", "The remaining notes are on the crystal's structure and ground state.", "The gap in r²SCAN is typically 20 to 30% too narrow, by our tests."], "values": {"electronic_permittivity": 3.14, "refractive_index": 1.77, "principal_refractive_indices": [1.761, 1.765, 1.789], "birefringence": 0.028, "reflectance_below_the_gap": 0.078, "electronic_polarisability_Å3_per_formula_unit": 10.3, "electronic_permittivity_tensor": [[3.1, 0, 0], [0, 3.2, 0], [0, 0, 3.12]], "born_charges_e": [{"site": "Ba", "mean": 2.72, "tensor": [[2.64, -0.02, 0], [-0.05, 2.95, 0.03], [-0.01, 0.07, 2.58]]}, {"site": "Sr", "mean": 2.55, "tensor": [[2.47, 0.01, 0.05], [0.03, 2.54, 0.01], [0.08, 0.04, 2.63]]}, {"site": "Si", "mean": 2.86, "tensor": [[2.87, 0.06, -0.01], [0.06, 2.99, 0.04], [-0.01, 0.01, 2.72]]}, {"site": "O1", "mean": -2.05, "tensor": [[-1.91, 0.01, 0.04], [0, -1.93, 0.25], [0.03, 0.21, -2.33]]}, {"site": "O2", "mean": -2.02, "tensor": [[-1.56, -0.12, 0.1], [-0.08, -2.86, -0.08], [0.11, -0.05, -1.63]]}, {"site": "O3", "mean": -2.02, "tensor": [[-2.32, 0.15, -0.24], [0.13, -1.74, 0.04], [-0.23, -0.01, -2.01]]}, {"site": "O4", "mean": -2.04, "tensor": [[-2.2, 0.24, 0.28], [0.23, -1.96, -0.14], [0.29, -0.09, -1.95]]}]}, "structure": {"cell": {"a": 5.754, "b": 7.335, "c": 9.818}, "sites": [["Ba", "4a", 0.0119, 0.0877, 0.4147], ["Sr", "4a", 0.0152, 0.2508, 0.8031], ["Si", "4a", 0.0152, 0.5261, 0.419], ["O", "4a", 0.0072, 0.4335, 0.5717], ["O", "4a", 0.0622, 0.7434, 0.4304], ["O", "4a", 0.228, 0.9759, 0.1593], ["O", "4a", 0.2345, 0.4371, 0.3357]], "relaxed_in": "r²SCAN", "starting_structure": "a guess, made by putting other elements into another crystal's structure, and relaxing or resizing it with learned potentials"}, "ground_state": {"method": "r²SCAN", "program": "dft", "energy_above_hull_meV_per_atom": 0, "magnetic_order": "none"}, "run_times": {"this_property": ["HSE06 single point (28 atoms, 8 k-points): 22 s on 16 vCPUs (Intel Xeon).", "HSE06 DFPT permittivity and Born charges with their ground state (28 atoms, 8 k-points, further k-points of its own for the field's response): 1.9 min on 16 vCPUs (AMD EPYC).", "Together these used 36 vCPU-minutes."]}}